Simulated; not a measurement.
{"material": "V₃B₂ on InGaP₂(110)", "family": "metallic compounds on III–V and II–VI semiconductors", "design": {"semiconductor": "InGaP2", "face": "(110)", "contact": "V3B2"}, "name": "V₃B₂ on InGaP₂(110)", "semiconductor": "InGaP2", "semiconductor_face": "(110)", "contact": "V3B2", "contact_structure": "relaxed from COD 1510850", "contact_space_group": "P4/mbm", "spin": "none, so any magnetic order is left out", "terminating_element": null, "segregated_element": null, "method": "Periodic cells of alternating semiconductor and contact, each with two interfaces and its own orientation of the contact, which takes the strain. The learned potential PET-MAD chose each cell's endings and arrangement. Our DFT code then relaxed all but the semiconductor's middle in r²SCAN (PAW, 480 eV). A barrier joins r²SCAN's Fermi level to the bulk's HSE06 band edges through the electrostatic potential in that middle, with spin–orbit coupling in the valence edge. It and the interface energy are means of the cell's two interfaces. The interface energy is against the bulk semiconductor and the strained contact, whose strain energy is the learned potential's, at the chemical potentials given, which are in the middle of any range that is left free, and against the pure element for any added atoms. That with no reservoir has each cell at the potentials that favour it least, of those that the two crystals allow with the difference between the two mixed elements held as given. A relaxation has settled once its forces are under 0.12 eV/Å and the next step promises under 0.03 eV, or once they are under 0.35 eV/Å and two steps have gained under 0.03 eV.", "check_against_measurements": {"summary": "This method failed its comparison with measurements on such contacts. Against 47 published barriers of cleanly laid contacts on III–V crystals, nearly all pure metals and two on an antimony-covered face, it was 0.30 eV off (root mean square), and 0.19 eV too low on average. The difference between two contacts on one crystal was 0.22 eV off, which is worse than the 0.17 eV of predicting none, though the difference between two semiconductors under one metal did beat that. These compounds, the ordered alloys and interface energies are unchecked. So these values are this method's, and aren't known to be a real contact's.", "properties": {}}, "notes": ["with one cell, the barrier is that of the arrangement found, and another search could give a different one", "every interface is clean and at 0 K; the search lets the outer 3 to 4 Å of each crystal mix, which for a reactive metal can take up most or all of the contact, as that may be only 11 Å thick", "the search is short and can miss the lowest arrangement, and the barriers have no image lowering or band bending", "the k-mesh is shifted to leave out the zone's centre, so states at a band's very edge aren't sampled; a negative barrier means that the Fermi level lies in the band, and its size is rough", "VASP supplied the band edges' small steps from the k-mesh to the true extrema, and the spin–orbit shift", "the two mixed elements' chemical potentials differ as the energies of formation of InP and GaP do, or as nearly as the contact allows", "InGaP₂ is an ordered crystal, which stands for the alloy with equal parts"], "caution": "Some of these results are doubtful; see the notes after them.", "electron_barrier_eV": 0.75, "hole_barrier_eV": 0.99, "hse06_band_gap_eV": 1.73, "interface_energy_J_per_m2": 1.11, "interface_energy_with_no_reservoir_J_per_m2": 2.05, "values_are": "means over the cells", "cells_without_a_result": 0, "barrier_standard_error_eV": 0.24, "barrier_standard_error_is": "from the difference between a cell's two interfaces", "chemical_potentials_against_the_elements_eV": {"In": -0.35, "Ga": -0.64, "P": -0.35, "V": -0.66, "B": -0.99}, "cells": [{"contact_face": "(100)", "contact_strains_percent": [0.2, -0.1], "area_angstrom2": 68.6, "formula": "B32Ga19In19P42V58", "electron_barrier_eV": 0.75, "hole_barrier_eV": 0.99, "interface_energy_J_per_m2": 1.11, "rough_electron_barriers_at_the_semiconductors_upper_and_lower_faces_from_the_field_in_its_middle_eV": [0.99, 0.51], "k_mesh": [6, 2, 1], "largest_force_eV_per_angstrom": 0.112, "relaxation_settled": true, "thickest_mixed_layer_angstrom": 0.6, "contact_atoms": 90, "contact_atoms_over_3.6_angstrom_from_the_semiconductors": 48, "structure_from_the_learned_potential": {"lattice_angstrom": [[0.0, 5.714, 0.0], [-12.006, 0.0, 0.0], [-2.767, 0.693, 39.082]], "species": ["V", "V", "V", "V", "B", "B", "B", "B", "V", "V", "V", "V", "B", "B", "B", "B", "V", "V", "V", "V", "V", "V", "V", "V", "P", "P", "P", "P", "V", "In", "P", "Ga", "P", "Ga", "Ga", "In", "In", "In", "P", "P", "P", "Ga", "P", "Ga", "P", "Ga", "P", "P", "In", "P", "In", "P", "In", "Ga", "P", "Ga", "P", "Ga", "P", "P", "In", "P", "In", "P", "In", "Ga", "P", "Ga", "P", "Ga", "P", "P", "In", "P", "In", "P", "In", "Ga", "P", "Ga", "P", "Ga", "P", "P", "P", "P", "In", "In", "In", "Ga", "Ga", "Ga", "P", "P", "P", "In", "In", "In", "P", "V", "Ga", "P", "P", "P", "P", "P", "V", "V", "V", "V", "V", "V", "V", "V", "B", "B", "B", "B", "V", "V", "V", "V", "B", "B", "B", "B", "V", "V", "V", "V", "V", "V", "V", "V", "B", "B", "B", "B", "V", "V", "V", "V", "B", "B", "B", "B", "V", "V", "V", "V", "V", "V", "V", "V", "B", "B", "B", "B", "V", "V", "V", "V", "B", "B", "B", "B", "V", "V", "V", "V"], "cartesian_positions_angstrom": [[-0.458, 0.887, -15.258], [-3.474, 0.889, -15.238], [-9.469, 0.875, -15.202], [-6.477, 0.892, -15.19], [-1.956, 2.542, -14.862], [-4.974, 2.555, -14.822], [-10.955, 2.546, -14.796], [-7.998, 2.549, -14.769], [-1.948, 4.757, -14.218], [-4.981, 4.77, -14.165], [-10.962, 4.749, -14.16], [-7.995, 4.766, -14.127], [-1.968, 1.242, -13.668], [-10.984, 1.224, -13.605], [-7.974, 1.234, -13.551], [-4.963, 1.274, -13.555], [-3.441, 2.871, -13.242], [-0.474, 2.838, -13.218], [-6.47, 2.872, -13.182], [-9.49, 2.788, -13.058], [-0.505, 5.857, -12.481], [-3.452, 5.857, -12.426], [-9.511, 5.86, -12.357], [-6.443, 5.907, -12.343], [-1.945, 4.142, -11.836], [-11.061, 4.095, -11.787], [-4.936, 4.101, -11.781], [-7.971, 4.105, -11.751], [-4.8, 1.872, -11.332], [-1.917, 1.756, -10.694], [-9.809, 1.455, -10.252], [-11.711, 5.761, -10.011], [-6.23, 1.078, -9.805], [-4.167, 5.536, -9.877], [-8.184, 5.563, -9.786], [-1.934, 2.778, -8.11], [-10.073, 2.796, -8.063], [-6.012, 2.865, -7.993], [-11.995, 4.457, -8.027], [-3.946, 4.322, -7.924], [-8.067, 4.29, -7.875], [-8.004, 0.0, -6.003], [-10.005, 1.308, -6.003], [-4.002, 0.0, -6.003], [-6.003, 1.308, -6.003], [0.0, 0.0, -6.003], [-2.001, 1.308, -6.003], [-8.004, 4.406, -4.002], [-10.005, 2.857, -4.002], [-4.002, 4.406, -4.002], [-6.003, 2.857, -4.002], [0.0, 4.406, -4.002], [-2.001, 2.857, -4.002], [-8.004, 0.0, -2.001], [-10.005, 1.308, -2.001], [-4.002, 0.0, -2.001], [-6.003, 1.308, -2.001], [0.0, 0.0, -2.001], [-2.001, 1.308, -2.001], [-8.004, 4.406, 0.0], [-10.005, 2.857, 0.0], [-4.002, 4.406, 0.0], [-6.003, 2.857, 0.0], [0.0, 4.406, 0.0], [-2.001, 2.857, 0.0], [-8.004, 0.0, 2.001], [-10.005, 1.308, 2.001], [-4.002, 0.0, 2.001], [-6.003, 1.308, 2.001], [0.0, 0.0, 2.001], [-2.001, 1.308, 2.001], [-8.004, 4.406, 4.002], [-10.005, 2.857, 4.002], [-4.002, 4.406, 4.002], [-6.003, 2.857, 4.002], [0.0, 4.406, 4.002], [-2.001, 2.857, 4.002], [-8.004, 0.0, 6.003], [-10.005, 1.308, 6.003], [-4.002, 0.0, 6.003], [-6.003, 1.308, 6.003], [0.0, 0.0, 6.003], [-2.001, 1.308, 6.003], [-7.976, 4.354, 7.942], [-4.018, 4.424, 7.98], [-12.016, 4.464, 8.058], [-2.007, 2.876, 8.004], [-10.022, 2.847, 8.031], [-5.963, 2.771, 8.066], [-7.894, 5.572, 9.958], [-3.909, 5.656, 10.03], [-0.093, 5.879, 10.046], [-9.929, 1.233, 10.082], [-2.085, 1.489, 10.138], [-5.969, 1.288, 10.206], [-6.678, 3.512, 11.569], [-2.767, 3.613, 11.639], [-9.809, 3.19, 11.685], [-0.14, 4.46, 11.957], [-10.487, 5.355, 13.367], [-4.671, 2.028, 13.451], [-7.961, 5.402, 13.691], [-4.616, 5.404, 13.726], [-7.652, 2.002, 13.922], [-10.77, 1.868, 13.953], [-1.774, 1.928, 13.976], [-6.266, 3.847, 14.417], [-0.23, 3.731, 14.438], [-9.249, 3.605, 14.579], [-3.198, 3.71, 14.58], [-0.249, 0.685, 15.359], [-6.25, 0.717, 15.367], [-3.199, 0.714, 15.403], [-9.25, 0.736, 15.436], [-10.737, 4.809, 15.668], [-1.727, 4.796, 15.739], [-4.73, 4.817, 15.748], [-7.75, 4.816, 15.765], [-4.718, 2.611, 16.266], [-10.765, 2.594, 16.325], [-7.715, 2.606, 16.327], [-1.728, 2.607, 16.338], [-4.732, 0.406, 16.964], [-10.755, 0.37, 16.978], [-1.727, 0.376, 16.99], [-7.728, 0.385, 16.992], [-0.23, 4.422, 17.359], [-6.232, 4.437, 17.358], [-9.244, 4.434, 17.37], [-3.235, 4.437, 17.377], [-9.242, 1.58, 18.181], [-0.234, 1.577, 18.179], [-3.231, 1.584, 18.174], [-6.236, 1.592, 18.164], [-10.74, 3.224, 18.559], [-1.73, 3.227, 18.559], [-4.734, 3.227, 18.538], [-7.742, 3.23, 18.554], [-10.74, 5.45, 19.201], [-1.728, 5.451, 19.197], [-4.738, 5.455, 19.186], [-7.739, 5.454, 19.198], [-10.739, 1.962, 19.831], [-1.731, 1.961, 19.826], [-4.736, 1.964, 19.81], [-7.739, 1.963, 19.822], [-9.241, 3.615, 20.215], [-0.231, 3.614, 20.218], [-3.233, 3.615, 20.204], [-6.238, 3.618, 20.204], [-9.242, 0.759, 21.035], [-0.23, 0.757, 21.032], [-3.231, 0.754, 21.016], [-6.241, 0.757, 21.015], [-10.74, 4.819, 21.425], [-1.727, 4.817, 21.411], [-4.735, 4.818, 21.397], [-7.745, 4.82, 21.415], [-10.738, 2.596, 22.06], [-1.725, 2.595, 22.042], [-4.736, 2.598, 22.017], [-7.744, 2.599, 22.04], [-10.74, 0.368, 22.702], [-1.726, 0.365, 22.681], [-4.734, 0.372, 22.656], [-7.745, 0.373, 22.683], [-9.247, 4.438, 23.082], [-0.231, 4.432, 23.082], [-3.225, 4.434, 23.052], [-6.238, 4.441, 23.054]]}, "structure_relaxed_in_r2scan": {"lattice_angstrom": [[0.0, 5.714, 0.0], [-12.006, 0.0, 0.0], [-2.774, 0.698, 39.071]], "species": ["V", "V", "V", "V", "B", "B", "B", "B", "V", "V", "V", "V", "B", "B", "B", "B", "V", "V", "V", "V", "V", "V", "V", "V", "P", "P", "P", "P", "V", "In", "P", "Ga", "P", "Ga", "Ga", "In", "In", "In", "P", "P", "P", "Ga", "P", "Ga", "P", "Ga", "P", "P", "In", "P", "In", "P", "In", "Ga", "P", "Ga", "P", "Ga", "P", "P", "In", "P", "In", "P", "In", "Ga", "P", "Ga", "P", "Ga", "P", "P", "In", "P", "In", "P", "In", "Ga", "P", "Ga", "P", "Ga", "P", "P", "P", "P", "In", "In", "In", "Ga", "Ga", "Ga", "P", "P", "P", "In", "In", "In", "P", "V", "Ga", "P", "P", "P", "P", "P", "V", "V", "V", "V", "V", "V", "V", "V", "B", "B", "B", "B", "V", "V", "V", "V", "B", "B", "B", "B", "V", "V", "V", "V", "V", "V", "V", "V", "B", "B", "B", "B", "V", "V", "V", "V", "B", "B", "B", "B", "V", "V", "V", "V", "V", "V", "V", "V", "B", "B", "B", "B", "V", "V", "V", "V", "B", "B", "B", "B", "V", "V", "V", "V"], "cartesian_positions_angstrom": [[-0.454, 0.882, -15.248], [-3.463, 0.889, -15.232], [-9.459, 0.884, -15.205], [-6.467, 0.897, -15.203], [-1.946, 2.534, -14.854], [-4.958, 2.549, -14.824], [-10.954, 2.535, -14.794], [-7.98, 2.538, -14.773], [-1.938, 4.764, -14.212], [-4.978, 4.763, -14.167], [-10.949, 4.75, -14.154], [-7.988, 4.77, -14.121], [-1.962, 1.262, -13.646], [-10.967, 1.232, -13.606], [-7.955, 1.24, -13.557], [-4.961, 1.27, -13.563], [-3.427, 2.867, -13.227], [-0.465, 2.853, -13.222], [-6.457, 2.877, -13.2], [-9.476, 2.784, -13.079], [-0.493, 5.856, -12.473], [-3.441, 5.851, -12.424], [-9.48, 5.848, -12.334], [-6.436, 5.909, -12.344], [-1.936, 4.167, -11.807], [-11.036, 4.112, -11.79], [-4.946, 4.103, -11.79], [-7.944, 4.092, -11.746], [-4.806, 1.882, -11.354], [-1.973, 1.771, -10.708], [-9.823, 1.46, -10.289], [-11.777, 5.806, -9.994], [-6.242, 1.092, -9.814], [-4.172, 5.534, -9.898], [-8.185, 5.563, -9.816], [-1.951, 2.777, -8.117], [-10.065, 2.79, -8.064], [-6.019, 2.861, -7.989], [-11.993, 4.453, -8.03], [-3.968, 4.331, -7.928], [-8.071, 4.302, -7.889], [-8.004, 0.0, -6.003], [-10.005, 1.308, -6.003], [-4.002, 0.0, -6.003], [-6.003, 1.308, -6.003], [0.0, 0.0, -6.003], [-2.001, 1.308, -6.003], [-8.004, 4.406, -4.002], [-10.005, 2.857, -4.002], [-4.002, 4.406, -4.002], [-6.003, 2.857, -4.002], [0.0, 4.406, -4.002], [-2.001, 2.857, -4.002], [-8.004, 0.0, -2.001], [-10.005, 1.308, -2.001], [-4.002, 0.0, -2.001], [-6.003, 1.308, -2.001], [0.0, 0.0, -2.001], [-2.001, 1.308, -2.001], [-8.004, 4.406, 0.0], [-10.005, 2.857, 0.0], [-4.002, 4.406, 0.0], [-6.003, 2.857, 0.0], [0.0, 4.406, 0.0], [-2.001, 2.857, 0.0], [-8.004, 0.0, 2.001], [-10.005, 1.308, 2.001], [-4.002, 0.0, 2.001], [-6.003, 1.308, 2.001], [0.0, 0.0, 2.001], [-2.001, 1.308, 2.001], [-8.004, 4.406, 4.002], [-10.005, 2.857, 4.002], [-4.002, 4.406, 4.002], [-6.003, 2.857, 4.002], [0.0, 4.406, 4.002], [-2.001, 2.857, 4.002], [-8.004, 0.0, 6.003], [-10.005, 1.308, 6.003], [-4.002, 0.0, 6.003], [-6.003, 1.308, 6.003], [0.0, 0.0, 6.003], [-2.001, 1.308, 6.003], [-7.986, 4.361, 7.944], [-4.021, 4.421, 7.981], [-12.024, 4.46, 8.057], [-2.018, 2.865, 8.019], [-10.025, 2.855, 8.023], [-5.975, 2.779, 8.059], [-7.907, 5.583, 9.979], [-3.945, 5.647, 10.054], [-0.089, 5.881, 10.051], [-9.936, 1.25, 10.056], [-2.092, 1.476, 10.147], [-5.987, 1.3, 10.177], [-6.502, 3.576, 11.564], [-2.754, 3.591, 11.682], [-9.78, 3.174, 11.708], [-0.141, 4.464, 11.975], [-10.504, 5.356, 13.376], [-4.689, 2.027, 13.466], [-7.982, 5.404, 13.662], [-4.632, 5.406, 13.72], [-7.631, 2.003, 13.905], [-10.771, 1.87, 13.939], [-1.805, 1.941, 13.966], [-6.29, 3.836, 14.445], [-0.224, 3.708, 14.438], [-9.226, 3.608, 14.591], [-3.195, 3.713, 14.58], [-0.272, 0.704, 15.348], [-6.239, 0.743, 15.381], [-3.177, 0.703, 15.403], [-9.251, 0.743, 15.429], [-10.747, 4.809, 15.674], [-1.713, 4.793, 15.736], [-4.737, 4.823, 15.74], [-7.748, 4.835, 15.749], [-4.718, 2.611, 16.267], [-10.77, 2.592, 16.323], [-7.714, 2.614, 16.335], [-1.727, 2.61, 16.35], [-4.73, 0.412, 16.959], [-10.752, 0.369, 16.974], [-1.719, 0.365, 16.989], [-7.729, 0.39, 16.99], [-0.235, 4.426, 17.363], [-6.232, 4.442, 17.365], [-9.237, 4.438, 17.363], [-3.227, 4.438, 17.382], [-9.24, 1.586, 18.179], [-0.235, 1.577, 18.175], [-3.229, 1.58, 18.178], [-6.231, 1.594, 18.168], [-10.739, 3.222, 18.555], [-1.728, 3.228, 18.568], [-4.732, 3.229, 18.543], [-7.74, 3.232, 18.56], [-10.736, 5.449, 19.197], [-1.725, 5.451, 19.199], [-4.734, 5.456, 19.183], [-7.737, 5.453, 19.195], [-10.737, 1.959, 19.825], [-1.73, 1.959, 19.829], [-4.732, 1.963, 19.812], [-7.738, 1.962, 19.821], [-9.241, 3.613, 20.207], [-0.228, 3.611, 20.207], [-3.229, 3.611, 20.201], [-6.236, 3.615, 20.198], [-9.24, 0.757, 21.03], [-0.228, 0.754, 21.033], [-3.227, 0.752, 21.018], [-6.237, 0.757, 21.014], [-10.738, 4.819, 21.42], [-1.723, 4.816, 21.412], [-4.733, 4.821, 21.395], [-7.742, 4.822, 21.412], [-10.737, 2.601, 22.055], [-1.722, 2.597, 22.045], [-4.736, 2.6, 22.018], [-7.738, 2.601, 22.034], [-10.737, 0.369, 22.69], [-1.727, 0.362, 22.679], [-4.735, 0.373, 22.647], [-7.741, 0.37, 22.676], [-9.244, 4.443, 23.07], [-0.226, 4.431, 23.081], [-3.23, 4.438, 23.044], [-6.237, 4.444, 23.045]]}}], "notes_on_the_results": {"notes": ["in cell 1 the two interfaces together are rich in the semiconductor's anions, as the search could choose among a face's endings and add atoms; a real contact with fewer to draw on could have another barrier", "the search could add or remove atoms at the chemical potentials given, as if from a reservoir, and the interface energy includes what that gained; had the two crystals been their only source, with pure elements left over or the alloy's proportions shifted, the same cells would give 2.05 J/m², or less if those elements reacted in turn"]}, "run_times": ["structure search with the learned potential PET-MAD, 3 runs (125 to 171 atoms): 440 to 814 s each on 16 vCPUs (Intel Xeon).", "r²SCAN relaxation in our DFT code (170 atoms): 150 s on 16 vCPUs (AMD EPYC).", "r²SCAN single point in our DFT code (170 atoms): 822 s on 16 vCPUs (AMD EPYC)."]}